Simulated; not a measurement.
{"formula": "CaCuF5", "space_group": "C2/c", "property": "Bader charges", "method": {"name": "r²SCAN, with Bader's analysis of the density", "program": "our DFT code", "known_error": "In our tests on over 100 crystals, our DFT code's and VASP's mean charges of an element differed by 0.01 e in the median, and by about 0.3 e at most, in perchlorates, where our DFT code's match a calculation with all the electrons."}, "notes": ["Sites are numbered by element in the order of the structure's list, and are given only where an element's atoms differ by 0.05 e or more.", "A Bader charge is not an oxidation state: in a salt it's usually smaller, and in an alloy it also counts how the atoms share the space.", "Our own script averages the atoms' charges, and gives any maximum of the density on a bond between two like atoms of a non-metal or metalloid to those atoms.", "The remaining notes are on the crystal's structure and ground state.", "r²SCAN can choose the wrong magnetic order, or give one to a crystal that really has none."], "caution": "The crystal's structure or ground state is in some doubt; see the notes after the results.", "values": {"mean_charges_e": {"Ca": 1.71, "Cu": 1.79, "F": -0.7}, "charges_of_unlike_sites_e": {"F1": -0.66, "F2": -0.72, "F3": -0.7}, "mean_basin_volumes_Å3": {"Ca": 11.6, "Cu": 7.0, "F": 15.4}}, "structure": {"cell": {"a": 8.902, "b": 6.374, "c": 7.491, "beta": 114.98}, "sites": [["Ca", "4e", 0, 0.454, 0.25], ["Cu", "4a", 0, 0, 0], ["F", "4e", 0, 0.0663, 0.25], ["F", "8f", 0.0132, 0.293, 0.9747], ["F", "8f", 0.2278, 0.0221, 0.6173]], "relaxed_in": "r²SCAN", "starting_structure": "a calculated one from the Alexandria database"}, "ground_state": {"method": "r²SCAN", "program": "our DFT code", "energy_above_hull_meV_per_atom": 9, "magnetic_order": "antiferromagnetic"}, "notes_on_the_results": {"notes": ["The remaining notes are on the crystal's structure and ground state.", "The crystal's relaxation began in space group P-1 with 14 atoms in the primitive cell, and ended within 0.03 Å of the higher symmetry of space group C2/c.", "Without a U, the gap in r²SCAN of a compound with moments on an open d shell can be several times too narrow."]}, "run_times": {"this_property": ["Our DFT code, r²SCAN single point with Bader charges (28 atoms, 120 k-points, spin-polarised): 42 s on 16 vCPUs (AMD EPYC)."]}}